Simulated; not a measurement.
{"formula": "RbK2PuI6", "space_group": "R3", "property": "relaxed structure and formation energy", "method": {"name": "r²SCAN+rVV10", "program": "dft", "known_error": "On compounds of Pa to Cm in our tests, with or without rVV10, it missed over 50 measured formation enthalpies by 0.07 to 0.08 eV per atom and 147 volumes by 2.2% on average."}, "notes": ["A learned potential took the relaxation's first steps, and DFT finished it. No distortion of lower symmetry was looked for, except any that an order of spins or orbitals brings, so the crystal may be unstable against one.", "The values with spin–orbit coupling rest on a further run, with no atom moved and the spins started along c. All the others leave it out. With Pa to Cm we haven't tested the coupling's effect on the formation energy against measurement, and it can differ much between functionals and between programs.", "The hull is built from a list of measured and predicted phases of these elements, in the same method. Most of those were relaxed by a learned potential and then loosely by DFT, which in a few left the potential's cell as it was.", "In our tests the cohesive energies of Th to Cm missed by up to 1 eV per atom.", "The density takes Pu's mass number as 244.", "A label such as K1 counts that element's sites, in the structure's order.", "The formation energy is relative to bcc Rb, bcc K, distorted δ-Pu (not its usual form, antiferromagnetic in r²SCAN+rVV10, unlike the real metal) and solid I₂.", "Our list of phases has no other structure of this formula, so none was compared.", "A partly filled 5f shell has several states in r²SCAN, and a calculation can end in one that is up to 0.1 eV per atom above the lowest, with another gap and another ranking of the magnetic orders.", "The moments on plutonium are the spins alone, without the orbital moment, which opposes the spin and is usually as large or larger. The real moments on plutonium, and their order, may be quite different, or they may vanish. With five 5f electrons plutonium's real moment is about 1 μB at most, and with six it is zero, so a larger spin here doesn't mean a larger real moment.", "Plutonium has no stable isotope, so this crystal is radioactive.", "With spin–orbit coupling a gap in r²SCAN+rVV10 is usually too narrow, so it needn't be nearer the real one than the gap without.", "r²SCAN+rVV10 can choose the wrong magnetic order, or give one to a crystal that really has none."], "caution": "Some of these results are doubtful; see the notes after them.", "structure": {"cell": {"a": 8.658, "c": 22.349}, "sites": [["Rb", "3a", 0, 0, 0], ["K", "3a", 0, 0, 0.1985], ["K", "3a", 0, 0, 0.7167], ["Pu", "3a", 0, 0, 0.514], ["I", "9b", 0.0534, 0.3522, 0.1033], ["I", "9b", 0.0567, 0.6772, 0.2668]], "relaxed_in": "r²SCAN+rVV10", "before_relaxation": {"source": "a calculated one from the Alexandria database", "space_group": "R3", "cell": {"a": 8.756, "c": 23.449}, "sites": [["Rb", "3a", 0, 0, 0], ["K", "3a", 0, 0, 0.1972], ["K", "3a", 0, 0, 0.7098], ["Pu", "3a", 0, 0, 0.5109], ["I", "9b", 0.0552, 0.3561, 0.1031], ["I", "9b", 0.0555, 0.6679, 0.2608]]}}, "values": {"formation_energy_eV_per_atom": -1.562, "energy_above_hull_meV_per_atom": 55, "cohesive_energy_eV_per_atom": 3.07, "band_gap_eV": 1.07, "gap_is_direct": true, "least_direct_gap_eV": 1.07, "density_g_per_cm3": 4.01, "volume_Å3_per_atom": 48.36, "magnetic_order": "ferromagnetic", "kind_of_order_is_decided_in_this_method": false, "net_moment_μB_per_formula_unit": 5.0, "formation_energy_with_spin_orbit_eV_per_atom": -1.537, "band_gap_with_spin_orbit_eV": 0.91, "dimensions_of_bonding": 3, "is_polar": true, "nearest_neighbours_Å": {"Pu–I": 3.11, "K–I": 3.43, "Rb–I": 3.52}, "neighbours": {"Rb": "6 I (3 at 3.52 and 3 at 3.67 Å) [RbI₆ octahedron, angles 84 to 103°]", "K1": "6 I (3 at 3.43 and 3 at 3.55 Å) [KI₆ octahedron, angles 76 to 102°]", "K2": "6 I (3 at 3.48 and 3 at 3.57 Å) [KI₆ octahedron, angles 73 to 109°]", "Pu": "6 I at 3.11 Å [PuI₆ octahedron, angles 86 to 95°]", "I1": "1 Pu at 3.11 Å, 2 K at 3.48 and 3.55 Å and 1 Rb at 3.67 Å", "I2": "1 Pu at 3.11 Å, 2 K at 3.43 and 3.57 Å and 1 Rb at 3.52 Å"}, "lowest_mixture_of_other_formulas": [{"formula": "Rb2PuI5", "space_group": "Pnma", "share_of_atoms": 0.4, "formation_energy_eV_per_atom": -1.611, "structure_is_by_analogy": true}, {"formula": "K2PuI5", "space_group": "Pnma", "share_of_atoms": 0.4, "formation_energy_eV_per_atom": -1.586, "structure_is_by_analogy": true}, {"formula": "KI", "space_group": "Fm-3m", "share_of_atoms": 0.2, "formation_energy_eV_per_atom": -1.693, "structure_is_from": "the Materials Project"}], "energy_above_that_mixture_meV_per_atom": 55}, "notes_on_the_results": {"notes": ["Another state ties with parallel spins, which are shown by convention.", "The magnetic order is undecided, since the lowest states are too close to rank with confidence.", "A distortion to a lower symmetry strains the crystal by up to 0.2% and shifts atoms by up to 0.02 Å, which is averaged out in the structure that is given.", "The band gap is direct, at the zone-boundary point k = (0.5, 0, 0.5). Both edges of the gap belong to the majority spin. r²SCAN puts the filled 5f levels of plutonium too high and the empty ones too low, so the real gap may be much wider than r²SCAN's, as it was by 1.5 to 2 eV in our tests of three dioxides. Here k is in the reciprocal axes of the conventional cell."]}, "run_times": {"relaxation_and_ground_state": ["The learned potential PET-OMat, first guess at the structure, which DFT may not use (10 atoms): 10 s on 4 vCPUs (AMD EPYC).", "r²SCAN+rVV10 single point, 3 runs (10 atoms, spin-polarised): from 99 s (32 k-points, light settings) to 4.3 min (25 k-points) on 4 vCPUs (Intel Xeon), summing to 7.9 min.", "r²SCAN+rVV10 single point, 6 runs (spin-polarised): from 52 s (10 atoms, 128 k-points) to 12 min (10 atoms, 108 k-points) on 16 vCPUs, summing to 20 min.", "r²SCAN+rVV10 relaxation, 5 runs (spin-polarised): from 1.7 min (10 atoms, 108 k-points, 2 steps) to 48 min (20 atoms, 54 k-points, 2 steps) on 16 vCPUs, summing to 77 min.", "r²SCAN+rVV10 relaxation (20 atoms, 54 k-points, spin-polarised, 4 steps): 53 min on 32 vCPUs (Intel Xeon).", "r²SCAN+rVV10 relaxation, with its SCF unconverged (20 atoms, 54 k-points, spin-polarised): 44 min on 16 vCPUs (Intel Xeon).", "r²SCAN+rVV10 single point with band energies, 3 runs (10 atoms, spin-polarised): from 3.7 min (108 k-points, bands at 121 k-points) to 11 min (108 k-points, bands at 54 k-points) on 16 vCPUs, summing to 19 min.", "r²SCAN+rVV10+SOC single point with band energies, 2 runs (10 atoms, 3×3×3 k-mesh): 16 min (bands at 15 k-points) and 53 min (with a search for the band edges over many further k-points) on 16 vCPUs.", "Together these used 90 vCPU-hours."]}}